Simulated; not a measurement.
{"formula": "UIrPt4", "space_group": "F-43m", "property": "magnetic ordering temperature, exchange couplings and magnons", "method": {"name": "r²SCAN linear response, with a classical Monte Carlo", "program": "The DFT code and UppASD 6.0.2"}, "notes": ["The spins are turned slightly, with all the electrons free to relax, and the energy is mapped on E = −Σ J e·e over pairs of unit vectors, so a positive J favours parallel spins.", "The response is on a k-mesh of 1,024 points, with 72 empty bands and a smearing of 0.1 eV.", "The Curie–Weiss temperature is much rougher than an ordering temperature, and can have the wrong sign where couplings compete.", "The remaining notes are on the crystal's structure and ground state.", "A partly filled 5f shell has several states in r²SCAN, and a calculation can end in one that is up to 0.1 eV per atom above the lowest, with another gap and another ranking of the magnetic orders. In our tests, r²SCAN's volumes for metals with moments on uranium ran from 4% too small to 7% too large.", "DFT can miss strong correlation in the 5f bands of uranium, so the real states at the Fermi level may be quite different.", "The magnetic orders were compared without spin–orbit coupling, which is strong on Ir, and can change which is lowest.", "r²SCAN can give a metal moments that are too large, or that the real one lacks, and can choose the wrong order."], "caution": "The crystal's structure or ground state is in some doubt; see the notes after the results.", "values": {"curie_temperature_K": null}, "structure": {"cell": {"a": 7.441}, "sites": [["U", "4a", 0, 0, 0], ["Ir", "4c", 0.25, 0.25, 0.25], ["Pt", "16e", 0.6245, 0.6245, 0.6245]], "relaxed_in": "r²SCAN", "starting_structure": "a calculated one from the Materials Project"}, "ground_state": {"method": "r²SCAN", "program": "dft", "energy_above_hull_meV_per_atom": 207, "magnetic_order": "ferrimagnetic"}, "notes_on_the_results": {"notes": ["Because of the f moments of U, none of the figures below is given as a value.", "In this calculation it is a metal. Its spins are U 1.45 and Ir 1.22 μB, with what they induce around them. The moment on Pt (0.17 μB) counts as induced, and not as a spin. Spin–orbit coupling is left out, and the functional describes the f moments of U badly, so what follows may be far from the truth.", "The chief couplings in meV, each with the first atom's number of such neighbours and how their spins lie: U–Ir −19.8 (4 at 3.22 Å, opposed), −2.5 (12 at 6.17 Å, opposed); U–U −2.1 (12 at 5.26 Å, parallel), −1.8 (6 at 7.44 Å, parallel), −1.4 (24 at 9.11 Å, parallel); Ir–Ir +3.6 (12 at 5.26 Å, parallel). They are chosen by strength, number and nearness, and the strongest left out is Ir–Ir +1.6 (6 at 7.44 Å, parallel).", "All of one atom's couplings add up to: U +47.9, Ir +178 meV. In such a sum each counts as positive where it favours this order. The model fades them out between 7 and 14 Å, and each sum is of the faded ones, though the chief couplings are given whole. In the model, parallel spins lie 116 meV per spin above this order, with the structure held.", "In the model this order is stable against every small turn, so no spiral, canting or other order lies lower.", "In a classical Monte Carlo (UppASD) it orders at 398 K, against 503 K in mean field. The Curie–Weiss temperature is −494 K. In a ferrimagnet the Curie–Weiss temperature describes only the susceptibility far above the transition, and says little about the transition itself.", "Magnons, by UppASD's linear spin-wave theory without anisotropy: their band is 309 meV wide, and the long waves' energy doesn't go as the square of their wavevector, so no stiffness is given for them. The higher magnons would be broadened by the electrons' spin flips.", "The remaining notes are on the crystal's structure and ground state.", "The ground state's moments on uranium are the spins alone, without the orbital moments that spin–orbit coupling brings. The real moments on uranium, and their order, may be quite different, and in many such metals they vanish."]}, "run_times": {"this_property": ["r²SCAN single point (6 atoms, 5×5×5 k-mesh, spin-polarised, light settings): 10 s on 4 vCPUs (Intel Xeon).", "r²SCAN single point with exchange couplings (6 atoms, 1,024 k-points, spin-polarised): 3.5 min on 16 vCPUs (AMD EPYC).", "UppASD, classical Heisenberg Monte Carlo temperature scan with the model's ground state and spin waves (2 spins and 238 couplings per cell, supercells of some thousands of spins): 37 s on 16 vCPUs (AMD EPYC).", "Together these used 66 vCPU-minutes."]}}